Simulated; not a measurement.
{"formula": "Ba6Zn2In", "space_group": "Immm", "property": "magnetic moments under pressure", "method": {"name": "r²SCAN, from cells of slightly less and more volume with the shape and atoms relaxed, at 0 K", "program": "dft", "known_error": "In our tests of r²SCAN on three strongly magnetic metals, the net moment's fall with pressure was within 12% of the measured one in two of them, but three times too small in YFe₂, and in 29 crystals whose d ln m/d ln V was 1 or more, another meta-GGA found no magnetic order in half, and typically differed by a factor of two in the rest."}, "notes": ["The remaining notes are on the crystal's structure and ground state.", "r²SCAN can give a metal moments that are too large, or that the real one lacks, and can choose the wrong order."], "caution": "Some of these results are doubtful; see the notes after them.", "structure": {"cell": {"a": 11.247, "b": 11.9, "c": 12.038}, "sites": [["Ba", "8l", 0, 0.3187, 0.2486], ["Ba", "8m", 0.1878, 0, 0.165], ["Ba", "8n", 0.2718, 0.3264, 0], ["Zn", "4g", 0, 0.1694, 0], ["Zn", "4i", 0, 0, 0.3958], ["In", "2b", 0, 0.5, 0.5], ["In", "2d", 0.5, 0, 0.5]], "relaxed_in": "r²SCAN", "starting_structure": "a calculated one from the Alexandria database"}, "values": {"log_moment_slope_with_log_volume": 0.87, "hydrostatic_bulk_modulus_GPa": 14.6}, "ground_state": {"method": "r²SCAN", "program": "dft", "energy_above_hull_meV_per_atom": 33, "magnetic_order": "ferromagnetic"}, "notes_on_the_results": {"notes": ["With 2% less and more volume (steps of 0.02 in ln V), and the shape and atoms relaxed, in the same magnetic order, the pressure changes by +0.30 and −0.28 GPa, which is a bulk modulus of 14.6 GPa. Each 1% of volume changes a by 0.32%, b by 0.41% and c by 0.28%.", "The integral of the spin density's size, which is 0.40 μB per atom, changes by −1.81% when squeezed and by +1.67% when stretched, so d ln m/d ln V is 0.87. The net moment changes by −0.012 and +0.010 μB per formula unit.", "Its elastic constants didn't settle whether the structure is mechanically stable, and these results are for it with its symmetry kept.", "The remaining notes are on the crystal's structure and ground state.", "A distortion to a lower symmetry shifts atoms by up to 0.03 Å, which is averaged out in the structure that is given."]}, "run_times": {"this_property": ["r²SCAN relaxation in a fixed cell, 7 runs (36 atoms, 63 k-points, spin-polarised): from 6.9 min (1 step) to 25 min (4 steps) on 16 vCPUs (Intel Xeon), summing to 96 min."]}}